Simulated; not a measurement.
{"formula": "Y6As2P3Se", "space_group": "C2/m", "property": "plasma frequency and Fermi velocity", "method": {"name": "r²SCAN", "program": "The DFT code and BoltzTraP2 26.3.1", "known_error": "In our tests on 28 metals, its plasma frequencies missed the measured ones by 13% in the median and were mostly too high, most of all in the magnets Fe and FeSn, at 1.7 and 2.6 times the measured."}, "notes": ["BoltzTraP2 interpolated the bands from 205 irreducible k-points. The sums over the Fermi surface are at 300 K, without spin–orbit coupling. The plasma frequency is Drude's, unscreened. All electrons are taken to have one mean free path λ, which isn't calculated. Correlations that make electrons heavier are left out."], "structure": {"cell": {"a": 17.704, "b": 4.055, "c": 8.127, "beta": 103.37}, "sites": [["Y", "4i", 0.1658, 0, 0.0865], ["Y", "4i", 0.1708, 0, 0.5814], ["Y", "4i", 0.4986, 0, 0.7614], ["As", "4i", 0.3343, 0, 0.1686], ["P", "2a", 0, 0, 0], ["P", "4i", 0.3347, 0, 0.6662], ["Se", "2c", 0, 0, 0.5]], "relaxed_in": "r²SCAN", "starting_structure": "a calculated one from the Alexandria database"}, "values": {"plasma_frequency_eV": 3.29, "rms_fermi_velocity_1e5_m_per_s": 7.76, "resistivity_times_mean_free_path_1e-16_ohm_m2": 36.4, "lowest_plasma_frequency_eV": 2.85, "highest_plasma_frequency_eV": 3.6, "resistivity_times_mean_free_path_along_best_axis_1e-16_ohm_m2": 31.6, "resistivity_times_mean_free_path_along_worst_axis_1e-16_ohm_m2": 46.3}, "ground_state": {"method": "r²SCAN", "program": "dft", "energy_above_hull_meV_per_atom": 4, "magnetic_order": "none"}, "notes_on_the_results": {"notes": ["The plasma frequency is 3.60 eV along b, 3.38 normal to the ab plane and 2.85 along a, with a root mean square of 3.29. On their own k-mesh, these sums have 0.16 states per eV and atom at the Fermi level.", "The resistivity times λ is 31.6 × 10⁻¹⁶ Ω m² along b, 34.2 at 2° from the normal to the ab plane and 46.3 at 2° from a, with a harmonic mean of 36.4."]}, "run_times": {"this_property": ["r²SCAN single point with band energies, 3 runs (12 atoms, 160 k-points): from 13 s (bands at 85 k-points) to 18 s (bands at 320 k-points) on 16 vCPUs (AMD EPYC), summing to 44 s.", "BoltzTraP2, band interpolation and Boltzmann transport, 2 runs (12 atoms, 3 bands): 4 s (85 irreducible k-points) and 4 s (205 irreducible k-points) on 4 vCPUs (Intel Xeon).", "Together these used 12 vCPU-minutes."]}}